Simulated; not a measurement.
{"formula": "CaGe2O5", "space_group": "Pbam", "property": "point defect", "of": {"defect": "La on Ca's site"}, "method": {"name": "HSE06 supercell at one k-point, with the atoms held where r²SCAN left them after a search in PBEsol, and corrected for its size", "program": "VASP 6.6.1, with our DFT code for the band gap and the permittivities, and pydefect 0.10.1 for the correction", "known_error": "Twenty donors' levels were 0.13 eV from measured ones on average, but the eight deeper than 0.1 eV were 0.3 off and the worst 1.2."}, "notes": ["Charges from +1 to −1 were calculated, in a supercell of 128 atoms whose images lie 11.4 Å apart. There, at one mean-value k-point, away from Γ, VASP relaxed eight defect structures with PBEsol, and then, with r²SCAN, the best at each charge that the defect held. A relaxation stops, often at its first step in the second functional, once it is predicted to gain under 4 meV more in the first or 8 meV in the second, and that gain is counted. One that runs out of steps may have up to 50 meV left. The size correction (after Kumagai and Oba) uses a static permittivity of 9.2 to 10.8 by axis.", "Only the nearest neighbours are listed, so longer bonds may be left out.", "The remaining notes are on the crystal's structure and ground state.", "The measured crystal that matches it was made under high pressure, and may be only metastable at normal pressure.", "The gap in r²SCAN is typically 20 to 30% too narrow, by our tests."], "caution": "Some of these results are doubtful; see the notes after them.", "structure": {"cell": {"a": 7.314, "b": 8.294, "c": 5.722}, "sites": [["Ca", "4g", 0.1352, 0.3337, 0], ["Ge", "4e", 0, 0, 0.2466], ["Ge", "4h", 0.1086, 0.6458, 0.5], ["O", "4f", 0, 0.5, 0.2918], ["O", "4g", 0.1573, 0.0552, 0], ["O", "4h", 0.1567, 0.0719, 0.5], ["O", "8i", 0.1057, 0.7926, 0.2602]], "relaxed_in": "r²SCAN", "starting_structure": "a measured one from the Crystallography Open Database"}, "values": {"host_band_gap_eV": 4.88, "stable_charges": [1, 0], "transition_levels": [{"charges": "+1/0", "above_valence_band_eV": 4.83, "below_conduction_band_eV": 0.04, "kind": "shallow donor"}]}, "ground_state": {"method": "r²SCAN", "program": "our DFT code", "energy_above_hull_meV_per_atom": 0, "magnetic_order": "none"}, "notes_on_the_results": {"notes": ["VASP then ran HSE06 on three of the defect's structures and on the perfect cell, with the atoms held. Those are the states that were stable in r²SCAN or might become so, and the hybrid hasn't tested any other charge. The valence-band top is the perfect cell's highest level, moved by r²SCAN's step from its k-point to the true top, and the gap of 4.9 eV is HSE06's by our DFT code.", "As the Fermi level rises through the gap, the defect's charge goes from +1 to 0. (+1/0) is shallow: no deeper state of its electron was found, and a hydrogen-like model with a calculated band mass of 0.33 free-electron masses binds it by roughly 0.044 eV. No negative state was found to be stable in the gap.", "Counting from the valence-band top, the study from r²SCAN's energies, in the same gap, has (+1/0) shallow, about 0.044 eV from the conduction-band bottom by a hydrogen-like model.", "At a charge of +1, it has 8 O at 2.37 to 2.54 Å, where Ca had 8 O at 2.32 to 2.53 Å.", "Where La has a partly filled d or f shell, its levels are less sure, since its structures and spins are r²SCAN's, and a hybrid too can misplace such a shell. At a charge of −1 the extra electrons spread widely from each of the search's usual starting structures that settled in PBEsol, whose conduction band lies too low. So four distorted starting structures were relaxed again at a k-point where that band lies 0.62 eV higher. None gave a settled structure with those electrons localised in the gap. A DX centre isn't ruled out.", "These further numbers aren't settled. Another state at a charge of 0 isn't counted, since some of the charge is in a band. If it is counted, then by HSE06's own states, at +1 and 0, (+1/0) lies 0.28 eV inside the conduction band. The energy of so spread an electron depends on the cell. At its one k-point, the perfect crystal's lowest empty level lies 0.55 eV above the conduction-band bottom, and the electron gains up to 0.09 eV by exchange with itself.", "A shallow level's depth isn't the hybrid's own, since the model takes its mass and permittivity from the study in r²SCAN. HSE06 often makes so wide a gap too narrow, by a few tenths of an eV or, in the widest, by over 2 eV, so levels may lie further from one edge or both than is given, and one just inside the true gap may be missed."]}, "run_times": {"this_property": ["Our DFT code, r²SCAN single point (32 atoms, 24 k-points): 15 s on 4 vCPUs (AMD EPYC).", "Our DFT code, HSE06 single point with band energies (32 atoms, 16 k-points, bands at 1 k-point): 75 s on 16 vCPUs (AMD EPYC).", "Our DFT code, r²SCAN single point with band energies (32 atoms, 60 k-points, bands at 4 k-points): 20 s on 4 vCPUs (AMD EPYC).", "Our DFT code, r²SCAN DFPT Γ-point phonons, permittivity and Born charges with their ground state (32 atoms, 24 k-points, further k-points of its own for the field's response): 90 s on 16 vCPUs (AMD EPYC).", "pydefect, finite-size charge corrections, 13 runs: 2 to 3 s each on 4 vCPUs, summing to 35 s.", "Its runs, timed or not, include those on the perfect crystal, and the semilocal search for the defect's structures."]}}